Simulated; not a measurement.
{"formula": "Sc4C2P", "space_group": "Cmcm", "property": "altermagnetism and spin splitting", "method": {"name": "r²SCAN", "program": "dft", "known_error": "Its classing of a given order agreed with a second analysis for all 137 antiferromagnets in our tests, so it is as sure as the calculated order and structure."}, "notes": ["The remaining notes are on the crystal's structure and ground state.", "r²SCAN can give a metal moments that are too large, or that the real one lacks, and can choose the wrong order."], "caution": "The crystal's structure or ground state is in some doubt; see the notes after the results.", "values": {"is_altermagnet": false, "largest_spin_moment_within_a_sphere_μB": 0.15}, "structure": {"cell": {"a": 3.46, "b": 11.111, "c": 11.426}, "sites": [["Sc", "4a", 0, 0, 0], ["Sc", "4c", 0, 0.4368, 0.25], ["Sc", "8f", 0, 0.264, 0.6082], ["C", "8f", 0, 0.3659, 0.0605], ["P", "4c", 0, 0.1119, 0.25]], "relaxed_in": "r²SCAN", "starting_structure": "a calculated one from the Open Quantum Materials Database"}, "ground_state": {"method": "r²SCAN", "program": "dft", "energy_above_hull_meV_per_atom": 0, "magnetic_order": "antiferromagnetic", "kind_of_order_is_decided_in_this_method": false}, "notes_on_the_results": {"notes": ["In the calculated order, spins are parallel out to 5.82 Å, and opposed in all of the Sc2–Sc2 pairs at 5.88 Å and in all at 6.82 Å. An element's sites are numbered as they come in the structure. The real crystal's pattern can be another.", "It isn't an altermagnet, since an inversion takes one spin's atoms to the other's, which makes the two spins' bands the same at every k-point. None of the orders that were searched is one.", "The remaining notes are on the crystal's structure and ground state.", "The magnetic order is undecided, since the lowest states are too close to rank with confidence."]}}